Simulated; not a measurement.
{"formula": "HfZr2C3", "space_group": "P-3m1", "property": "shifts of the vibrations at Γ with pressure", "method": {"name": "harmonic modes at Γ, from force constants by perturbation theory in r²SCAN, in cells with 2% less and more volume, with the shape and atoms relaxed", "program": "The DFT code, with our own scripts for the modes and their slopes", "known_error": "In our only test on a metal, Sb, the slope was nearly twice the measured one, while in 14 insulators without moments, half of 62 measured slopes, all under 10 cm⁻¹ per GPa, were met within 0.4."}, "notes": ["A Grüneisen parameter is −d ln ν/d ln V, and a slope is that times the frequency over the bulk modulus, both at zero pressure and 0 K.", "In our tests, two codes' Grüneisen parameters differed by up to 0.15 for lines above 170 cm⁻¹, and mostly by up to 0.4 for those from 90 to 150, and none under 90 was compared. For a line near 90 cm⁻¹ that pressure softens fast, they were −5.9 and −4.4.", "In our tests on 20 non-magnetic metals in r²SCAN, 1.5 times the k-points along each axis changed the highest line's Grüneisen parameter by 3% or less in 18, and by 10 and 14% in the other two.", "The k-points can move a metal's low modes far: in our tests a denser mesh raised one by half in one metal, and made a large imaginary one real in another.", "The values leave out spin–orbit coupling."], "caution": "Some of these results are doubtful; see the notes after them.", "values": {"highest_mode_slope_cm-1_per_GPa": 3.2, "highest_mode_gruneisen_parameter": 1.13, "least_gruneisen_parameter_of_modes_from_50_cm-1": 1.13, "modes": [{"frequency_cm-1": 132, "symmetry": "Eu", "allowed_in": "infrared", "gruneisen_parameter": 2.1, "slope_cm-1_per_GPa": 1.2, "kinetic_energy_and_motion": "Hf 53%, Zr 45%"}, {"frequency_cm-1": 161, "symmetry": "Eg", "allowed_in": "Raman", "gruneisen_parameter": 2.1, "slope_cm-1_per_GPa": 1.4, "kinetic_energy_and_motion": "Zr 99%"}, {"frequency_cm-1": 234, "symmetry": "A2u", "allowed_in": "infrared", "gruneisen_parameter": 1.2, "slope_cm-1_per_GPa": 1.2, "kinetic_energy_and_motion": "Hf 53%, Zr 44%"}, {"frequency_cm-1": 285, "symmetry": "A1g", "allowed_in": "Raman", "gruneisen_parameter": 1.21, "slope_cm-1_per_GPa": 1.5, "kinetic_energy_and_motion": "Zr 98%"}, {"frequency_cm-1": 409, "symmetry": "Eu", "allowed_in": "infrared", "gruneisen_parameter": 2.23, "slope_cm-1_per_GPa": 3.9, "kinetic_energy_and_motion": "C 90%; stretches Zr–C"}, {"frequency_cm-1": 416, "symmetry": "A2u", "allowed_in": "infrared", "gruneisen_parameter": 2.15, "slope_cm-1_per_GPa": 3.8, "kinetic_energy_and_motion": "C 90%; stretches Zr–C"}, {"frequency_cm-1": 496, "symmetry": "Eu", "allowed_in": "infrared", "gruneisen_parameter": 1.6, "slope_cm-1_per_GPa": 3.4, "kinetic_energy_and_motion": "C 99%; stretches Zr–C"}, {"frequency_cm-1": 508, "symmetry": "Eg", "allowed_in": "Raman", "gruneisen_parameter": 1.6, "slope_cm-1_per_GPa": 3.5, "kinetic_energy_and_motion": "C 99%"}, {"frequency_cm-1": 648, "symmetry": "A2u", "allowed_in": "infrared", "gruneisen_parameter": 1.14, "slope_cm-1_per_GPa": 3.1, "kinetic_energy_and_motion": "C 99%; stretches Zr–C"}, {"frequency_cm-1": 658, "symmetry": "A1g", "allowed_in": "Raman", "gruneisen_parameter": 1.13, "slope_cm-1_per_GPa": 3.2, "kinetic_energy_and_motion": "C 98%; stretches Zr–C and Hf–C"}], "bulk_modulus_GPa": 235, "percent_change_of_axes_for_1_percent_of_volume": {"a": 0.34, "c": 0.33}}, "structure": {"cell": {"a": 3.315, "c": 8.122}, "sites": [["Hf", "1a", 0, 0, 0], ["Zr", "2d", "1/3", "2/3", 0.3321], ["C", "1b", 0, 0, 0.5], ["C", "2d", "1/3", "2/3", 0.8365]], "relaxed_in": "r²SCAN", "starting_structure": "a calculated one from the Open Quantum Materials Database"}, "ground_state": {"method": "r²SCAN", "program": "dft", "energy_above_hull_meV_per_atom": 3, "magnetic_order": "none"}, "notes_on_the_results": {"notes": ["If it's really a metal, free electrons largely hide the infrared lines.", "A separate calculation of its harmonic spectrum, by frozen waves, found no imaginary mode at its own wavevectors."]}, "run_times": {"this_property": ["r²SCAN relaxation in a fixed cell, 5 runs (6 atoms, 1,125 k-points): from 7 s to 8 s (both of those: 2 steps) on 16 vCPUs, summing to 37 s.", "r²SCAN DFPT Γ-point phonons with their ground state, 3 runs (6 atoms, 1,125 k-points): 2.3 to 3.0 min each on 16 vCPUs (Intel Xeon), summing to 7.6 min.", "Together these used 2.2 vCPU-hours."]}}